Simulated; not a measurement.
{"formula": "NbC", "space_group": "Fm-3m", "property": "sound speeds, the Debye temperature, and rough estimates of the thermal conductivity", "method": {"name": "Christoffel's equation for sound, starting from the crystal as relaxed in revTPSS", "program": "VASP 6.6.1", "run_in": "revTPSS", "by_quantity": ["Debye temperature, longitudinal speed of sound, transverse speed of sound: revTPSS, from the elastic constants"], "in_general": "The elastic constants, from strained cells in the ground state's own method, give the speeds and the Debye temperature. Cahill's model gives the conductivity of a glass, and Slack's formula a rough one for the crystal, with no scattering calculated and the anharmonicity guessed from Poisson's ratio. In our test on 51 measured crystals, with r²SCAN's elastic constants, Slack's was typically off by a factor of 2.6, either way. The ground state's own program gives the stresses. Our own scripts fit the elastic constants to them, and apply the published formulas."}, "values": {"longitudinal_sound_speed_of_a_polycrystal_in_km/s": 8.75, "shear_sound_speed_of_a_polycrystal_in_km/s": 5.24, "Debye_mean_of_the_sound_speeds_in_km/s": 5.75, "highest_sound_speed_in_any_direction_in_km/s": 9.53, "lowest_sound_speed_in_any_direction_in_km/s": 4.68, "acoustic_impedance_of_a_polycrystal_in_MRayl": 68.4, "Debye_temperature_from_the_elastic_constants_in_K": 767, "least_lattice_thermal_conductivity_at_300_K_by_Cahill's_model_in_W/(m_K)": 1.52, "lattice_thermal_conductivity_at_300_K_by_Slack's_formula_in_W/(m_K)": null}, "structure": {"cell": {"a": 4.468}, "sites": [["Nb", "4a", 0, 0, 0], ["C", "4b", 0.5, 0.5, 0.5]], "relaxed_in": "revTPSS", "starting_structure": "a measured one from the Crystallography Open Database"}, "notes_on_the_results": {"notes": ["Sound, from the elastic constants by VASP's revTPSS: in a polycrystal 8.75 km/s lengthwise and 5.24 in shear, from a bulk modulus of 313 GPa, a shear modulus of 214 GPa and a density of 7.81 g/cm³. Its acoustic impedance is 68.4 MRayl.", "The three waves' speeds in km/s are 9.53, 4.68 and 4.68 along a. Over all directions they range from 4.68 to 9.53.", "Debye temperature: 767 K, from a mean speed of 5.75 km/s, which is over the single crystal's directions and weights the slowest waves most.", "Cahill's model gives 1.52 W/(m K) at 300 K for the conductivity that its lattice would have as a glass, which is roughly the least that it could have.", "In revTPSS it is a metal, whose electrons carry and scatter heat, so Slack's estimate is left out."]}, "run_times": {"this_calculation": ["The learned potential PET-OMat, finite-difference Hessian to precondition DFT's relaxation, 2 runs (2 atoms): 1 s each on 4 vCPUs (AMD EPYC).", "VASP, revTPSS relaxation in a fixed cell for the elastic constants, 2 runs (2 atoms, 26×26×26 k-mesh, 1 step): 3.5 to 3.7 min each on 16 vCPUs (AMD EPYC).", "Together these used 1.9 vCPU-hours."]}}